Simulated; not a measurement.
{"material": "amorphous Hf₆₂Mg₁₇Zr₁₅Si₆ oxynitride with 11% N", "nominal_atomic_percent": {"Hf": 22.67, "Mg": 6.22, "N": 6.98, "O": 56.45, "Si": 2.19, "Zr": 5.49}, "how_its_cells_were_made": "The learned potential PET-MAD-S 1.6 cooled 6 melts of about 99 atoms (starting temperature 4100 to 4500 K) at 89 to 270 K/ps, with its pressure corrected to DFT's, to 45% of their starting temperature, and then to 300 K in a few ps. VASP, in r²SCAN+rVV10 without spin, then relaxed each glass's atoms and volume at 0 K. Springs kept the hot anions from pairing. So fast a quench leaves more disorder than a real glass has, and the composition may really crystallise or unmix.", "cell": "Number 5 of 6. One cell's values scatter about the glass's.", "atoms_in_the_cell": {"Hf": 22, "Mg": 7, "N": 6, "O": 56, "Si": 2, "Zr": 5}, "structure": {"method": "A learned potential's quench, last relaxed in r²SCAN+rVV10 by our DFT code.", "cubic_cell_side_angstrom": 10.657, "positions_angstrom": {"Hf": [[9.92, 6.78, 3.15], [0.93, 0.02, 4.67], [7.03, 0.37, 0.2], [3.49, 2.4, 3.2], [1.76, 7.06, 5.58], [9.31, 10.15, 2.26], [5.09, 1.68, 6.04], [6.59, 7.18, 3.45], [4.42, 4.64, 7.28], [6.59, 3.73, 1.51], [7.45, 4.19, 4.67], [4.44, 9.2, 4.89], [4.61, 8.66, 1.41], [0.79, 1.98, 0.28], [9.98, 4.7, 0.47], [3.26, 7.83, 8.39], [7.15, 6.68, 7.11], [9.04, 1.58, 6.21], [8.83, 7.6, 0.11], [2.14, 5.71, 2.06], [3.53, 0.51, 10.65], [7.17, 3.39, 8.86]], "Mg": [[2.05, 0.01, 7.79], [8.26, 9.32, 8.34], [10.53, 7.58, 8.24], [4.42, 5.27, 4.39], [6.0, 0.6, 2.89], [10.01, 3.33, 3.26], [1.77, 8.75, 2.5]], "N": [[2.68, 9.67, 0.86], [3.69, 5.86, 8.78], [5.27, 10.61, 0.91], [10.55, 8.26, 1.42], [0.44, 1.09, 6.5], [9.51, 3.44, 5.17]], "O": [[1.57, 8.88, 8.77], [0.33, 3.44, 9.7], [1.71, 1.99, 4.21], [0.46, 4.21, 7.13], [10.58, 6.02, 5.34], [5.95, 5.29, 5.88], [3.12, 8.43, 6.43], [0.26, 8.79, 5.44], [5.43, 10.3, 6.49], [8.31, 10.4, 6.74], [8.04, 9.34, 0.72], [10.16, 0.4, 0.42], [0.18, 5.06, 2.48], [8.89, 7.8, 7.13], [4.08, 3.24, 5.21], [3.13, 1.16, 6.62], [3.21, 7.32, 1.9], [10.17, 6.2, 9.69], [6.18, 7.3, 1.37], [7.42, 7.28, 9.27], [6.54, 2.29, 10.42], [0.61, 10.49, 2.73], [8.08, 3.59, 2.87], [6.23, 5.21, 8.39], [4.55, 0.76, 4.22], [3.99, 10.14, 8.7], [1.45, 6.67, 7.61], [4.42, 8.01, 10.16], [6.95, 8.0, 5.46], [5.35, 2.46, 2.4], [8.48, 5.12, 6.86], [8.47, 2.29, 7.97], [4.68, 7.26, 4.26], [5.71, 9.24, 3.22], [6.08, 5.1, 3.22], [2.66, 1.97, 1.27], [5.42, 8.07, 7.76], [9.75, 8.9, 9.42], [8.58, 8.5, 3.36], [8.09, 4.25, 10.51], [3.08, 5.58, 5.84], [1.74, 0.77, 9.58], [5.47, 2.83, 7.71], [9.41, 0.21, 4.41], [2.77, 3.54, 7.88], [3.2, 4.38, 3.0], [6.65, 10.23, 8.92], [8.8, 6.16, 1.52], [10.24, 2.88, 1.46], [8.26, 6.1, 4.19], [7.78, 0.83, 2.05], [1.35, 7.05, 3.55], [5.3, 4.81, 0.49], [6.98, 2.26, 5.35], [1.65, 5.19, 0.24], [2.63, 9.53, 4.15]], "Si": [[9.94, 4.74, 6.16], [5.41, 9.7, 8.01]], "Zr": [[5.58, 6.37, 10.05], [0.75, 9.52, 10.56], [1.63, 4.95, 8.82], [8.81, 9.0, 5.43], [1.76, 2.64, 6.24]]}}, "density": {"method": "The volume that VASP's r²SCAN+rVV10 gave after the learned potential's quench.", "known_error": "It was 4% from the measured density (root mean square) in 45 oxide glasses and dense films.", "g_per_cm3": 7.67}, "thermal_conductivity": {"method": "Calculated by the harmonic theory of Allen and Feldman, in r²SCAN+rVV10 without spin, by our plane-wave PAW DFT code. That relaxed the cell's atoms again at its volume, to 0.003 eV/Å, and found its force constants by perturbation theory, at 500 eV and Γ. They were interpolated to 4×4×4 wavevectors, with the long-ranged forces of the Born charges. A mode's diffusivity sums its couplings to the others by the heat flux, and we gave that sum's delta function a Gaussian's standard deviation of 1.2 meV, which is four spacings of the lower half of the modes. The modes have Bose–Einstein statistics, and the structure is frozen at every temperature. Anharmonicity, the long free paths of sound waves, any electrons' heat and a film's interfaces are left out.", "known_error": "It usually reads low, and it failed its check on films. For about 55 bulk oxide glasses at room temperature, it gave a median 0.8 of the measured value, and 0.65 to 1.1 for eight in ten. About a quarter of those were measured as diffusivities, which we multiplied by our own heat capacities. For 19 oxide and nitride films the median was 0.8 too, but that range was 0.5 to 1.6, and it predicted the changes between one laboratory's films no better than assuming none. In–Zn and In–Ga–Zn oxides read 0.45 to 0.75, and no oxide of Hf or Zr could be checked. Other temperatures are nearly unchecked, and the cold values can be much lower still, as Si₃N₄'s was at 100 K.", "at_300_k_w_per_m_k": 0.802, "along_x_y_and_z_at_300_k_w_per_m_k": [0.798, 0.791, 0.816], "by_temperature_w_per_m_k": {"100 K": 0.384, "150 K": 0.537, "200 K": 0.654, "250 K": 0.74, "300 K": 0.802, "400 K": 0.879, "500 K": 0.922, "600 K": 0.948}}, "dielectric_response": {"method": "Perturbation theory in r²SCAN+rVV10 by our DFT code, on a shifted 2×2×2 mesh, with the ions' part from the harmonic modes at Γ. One soft mode can dominate that part in a cell.", "known_error": "These weren't themselves checked against measurements. In 356 oxide cells both constants were a median 2% above those of a method in VASP, whose static constant erred by about 25% against measured oxides. That one was 1.6 to 1.8 times too high for five of nine films with much La or Zr, and only 0.4 to 0.6 of the four highest measured constants, those of Nb₂O₅, SrTa₂O₆, LaLuO₃ and a bismuth borate.", "electronic_dielectric_constant": 4.33, "static_dielectric_constant": 18.7, "mean_born_charges_e": {"Hf": 4.89, "Mg": 2.12, "N": -2.9, "O": -2.43, "Si": 3.44, "Zr": 4.78}}, "notes_on_the_results": {"remarks": ["1 of the 6 melts showed Bragg peaks at first, and ended amorphous only when cooled again, faster."]}, "run_times": ["r²SCAN+rVV10 relaxation, perturbation theory with a field and Allen–Feldman sums in our DFT code (98 atoms): 713 s on 16 vCPUs (AMD EPYC)."]}